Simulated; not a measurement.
{"formula": "Mg2NbRh3", "space_group": "P4/mmm", "property": "electric field gradients and quadrupole couplings", "method": {"name": "r²SCAN", "program": "dft", "known_error": "In our tests on 74 crystals, 83 quadrupole couplings of various elements lay typically 10% from the measured ones, and within 25% four times in five, though small ones can be far off."}, "notes": ["The gradients are for atoms at rest. Vzz is the tensor's principal value of largest size. A coupling is the size of eQVzz/h, for the isotope's tabulated quadrupole moment Q (Stone, IAEA, INDC(NDS)-0833, 2021). A site's number counts its element's sites in the structure's order."], "caution": "Some of these results are doubtful; see the notes after them.", "structure": {"cell": {"a": 3.165, "c": 9.198}, "sites": [["Mg", "2g", 0, 0, 0.3427], ["Nb", "1a", 0, 0, 0], ["Rh", "1d", 0.5, 0.5, 0.5], ["Rh", "2h", 0.5, 0.5, 0.1591]], "relaxed_in": "r²SCAN", "starting_structure": "a calculated one from the Alexandria database"}, "values": {"sites": {"Mg": {"Vzz_1e21_V_per_m2": 0.08, "asymmetry": 0.0, "isotope": "25Mg", "quadrupole_coupling_size_MHz": 0.392, "highest_NQR_line_MHz": 0.118}, "Nb": {"Vzz_1e21_V_per_m2": 4.89, "asymmetry": 0.0, "Vzz_axis": "along c", "isotope": "93Nb", "quadrupole_coupling_size_MHz": 37.8, "highest_NQR_line_MHz": 6.31}, "Rh1": {"Vzz_1e21_V_per_m2": 0.62, "asymmetry": 0.0}, "Rh2": {"Vzz_1e21_V_per_m2": -6.86, "asymmetry": 0.0}}}, "ground_state": {"method": "r²SCAN", "program": "dft", "energy_above_hull_meV_per_atom": 48, "magnetic_order": "none"}, "notes_on_the_results": {"notes": ["By Löwdin's projections, Nb's d orbitals hold 4.15 electrons, and dxy + dx²−y² − (dxz + dyz)/2 − dz² is +0.08, with z along the axis of Vzz. These counts move charge from anions to cations, so they compare only between sites with like neighbours, and to about 0.03 electron. A positive imbalance makes Vzz more positive, but uneven p orbitals, which aren't counted, often outweigh it.", "At Mg, Rh1 and Rh2, a coarser mesh of k-points may change the gradient by up to a quarter, or by 0.04 × 10²¹ V/m² where it is small.", "The remaining notes are on the crystal's structure and ground state.", "The crystal lies 48 meV per atom above another structure of this formula, one built by analogy with a form of Mg₂Rh₃Bi, in space group P-3m1."]}, "run_times": {"this_property": ["r²SCAN single point with electric field gradients (6 atoms, 4,056 k-points): 7 s on 16 vCPUs (AMD EPYC).", "r²SCAN single point with electric field gradients (6 atoms, 1,960 k-points): 20 s on 4 vCPUs (Intel Xeon).", "r²SCAN single point (6 atoms, 968 k-points): 9 s on 4 vCPUs (Intel Xeon).", "Together these used 3.8 vCPU-minutes."]}}